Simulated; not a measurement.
{"formula": "ScPd3Sn", "space_group": "Cmcm", "property": "Mössbauer parameters", "of": {"nucleus": "119Sn"}, "method": {"name": "r²SCAN", "program": "dft", "known_error": "In our tests its isomer shifts missed 27 measured ones by 0.12 mm/s on average, and its splittings were typically a quarter off, and too large for tin(II)."}, "notes": ["The parameters are for atoms at rest. Velocities are for the γ ray of 23.87 keV. The splitting has the sign of eQVzz, for the excited level's tabulated quadrupole moment Q of −132 mb (Stone, IAEA, INDC(NDS)-0833, 2021).", "The isomer shift is against CaSnO₃ or SnO₂, from the density at the nucleus by a straight line that is fitted to the measured shifts of 27 sites. How well it ranks similar crystals hasn't been tested.", "Spin–orbit coupling is left out, which can move the gradients at and beside Sn. In our tests it moved some heavy elements' by next to nothing, and Bi's in Bi₂Se₃ by over half."], "structure": {"cell": {"a": 4.768, "b": 14.917, "c": 4.755}, "sites": [["Sc", "4c", 0, 0.1438, 0.25], ["Pd", "4c", 0, 0.5529, 0.25], ["Pd", "4c", 0, 0.7481, 0.25], ["Pd", "4c", 0, 0.9463, 0.25], ["Sn", "4c", 0, 0.3583, 0.25]], "relaxed_in": "r²SCAN", "starting_structure": "a calculated one from the Alexandria database"}, "values": {"sites": {"Sn": {"isomer_shift_mm_per_s": 1.4, "quadrupole_splitting_mm_per_s": -0.2, "Vzz_1e21_V_per_m2": 2.31, "asymmetry": 0.59, "Vzz_axis": "along b (towards a neighbouring Pd)"}}}, "ground_state": {"method": "r²SCAN", "program": "dft", "energy_above_hull_meV_per_atom": 4, "magnetic_order": "none"}, "notes_on_the_results": {"notes": ["At Sn, a coarser mesh of k-points changes the quadrupole splitting by 0.01 mm/s.", "By Löwdin's projections, Sn's valence shell holds 1.34 s and 3.04 p electrons, of which the p orbital along the axis of Vzz holds 0.99 electrons, and the two across it 1.02 each on average. These counts move charge from anions to cations, so they compare only between sites with like neighbours, and to about 0.03 electron. In our tests an imbalance of under 0.2 electron followed the gradient poorly. In a few test crystals an s electron was worth about +3.6 mm/s of shift, and a p electron −0.4."]}, "run_times": {"this_property": ["r²SCAN single point with electric field gradients, 2 runs (10 atoms): 18 s (1,200 k-points) and 28 s (2,304 k-points) on 16 vCPUs (AMD EPYC).", "r²SCAN single point (10 atoms, 512 k-points): 43 s on 4 vCPUs (AMD EPYC).", "Together these used 15 vCPU-minutes."]}}